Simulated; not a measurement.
{"formula": "TiRhIrAl", "space_group": "F-43m", "property": "plasma frequency and Fermi velocity", "method": {"name": "r²SCAN", "program": "The DFT code and BoltzTraP2 26.3.1", "known_error": "In our tests on 28 metals, its plasma frequencies missed the measured ones by 13% in the median and were mostly too high, most of all in the magnets Fe and FeSn, at 1.7 and 2.6 times the measured."}, "notes": ["BoltzTraP2 interpolated the bands from 120 irreducible k-points. The sums over the Fermi surface are at 300 K, without spin–orbit coupling. The plasma frequency is Drude's, unscreened. All electrons are taken to have one mean free path λ, which isn't calculated. Correlations that make electrons heavier are left out.", "These are the figures of the magnetic order that is given, and can change much with that order.", "The remaining notes are on the crystal's structure and ground state.", "The magnetic orders were compared without spin–orbit coupling, which is strong on Rh, and can change which is lowest."], "caution": "The crystal's structure or ground state is in some doubt; see the notes after the results.", "values": {"plasma_frequency_eV": 3.24, "rms_fermi_velocity_1e5_m_per_s": 3.43, "resistivity_times_mean_free_path_1e-16_ohm_m2": 16.6, "spin_polarisation_of_current_percent": 53}, "structure": {"cell": {"a": 6.099}, "sites": [["Ti", "4a", 0, 0, 0], ["Rh", "4c", 0.25, 0.25, 0.25], ["Ir", "4d", 0.75, 0.75, 0.75], ["Al", "4b", 0.5, 0.5, 0.5]], "relaxed_in": "r²SCAN", "starting_structure": "a calculated one from the Alexandria database"}, "ground_state": {"method": "r²SCAN", "program": "dft", "energy_above_hull_meV_per_atom": 22, "magnetic_order": "ferromagnetic"}, "notes_on_the_results": {"notes": ["The mean plasma frequency is 2.84 eV for the majority spin and 1.57 eV for the minority spin, which add in squares. In these sums the two spins have 0.31 and 0.17 states per eV and atom, with root-mean-square velocities of 3.75 and 2.76 × 10⁵ m/s. With one relaxation time, the current's spin polarisation is 53%, in favour of the majority spin.", "The remaining notes are on the crystal's structure and ground state.", "DFT often gives a metal weak moments that the real one lacks, so this one's may not be real."]}, "run_times": {"this_property": ["r²SCAN single point with band energies, 3 runs (4 atoms, 16×16×16 k-mesh, spin-polarised): from 20 s (bands at 56 k-points) to 31 s (bands at 320 k-points) on 4 vCPUs (AMD EPYC), summing to 74 s.", "BoltzTraP2, band interpolation and Boltzmann transport, 2 runs (4 atoms, 6 bands): 5 s (56 irreducible k-points) and 5 s (120 irreducible k-points) on 4 vCPUs (AMD EPYC).", "Together these used 5.6 vCPU-minutes."]}}